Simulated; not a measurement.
{"formula": "KLiHfTe3", "space_group": "P2_1/m", "property": "relaxed structure and formation energy", "method": {"name": "r²SCAN+rVV10", "program": "dft"}, "notes": ["A learned potential took the relaxation's first steps, and DFT finished it. No distortion of lower symmetry was looked for, except any that an order of spins or orbitals brings, so the crystal may be unstable against one.", "The values with spin–orbit coupling rest on a further run, with no atom moved. All the others leave it out.", "The hull is built from a list of measured and predicted phases of these elements, in the same method. Most of those were relaxed by a learned potential and then loosely by DFT, which in a few left the potential's cell as it was.", "In our tests the cohesive energies of 22 transition metals missed by 0.4 eV per atom on average, and a compound carries its elements' errors in proportion.", "A label such as Te1 counts that element's sites, in the structure's order.", "The formation energy is relative to bcc K, bcc Li, hcp Hf and trigonal Te.", "Without spin–orbit coupling, a narrow gap in r²SCAN+rVV10 of a compound of Sb, Te, Hg or Tl can be too wide as well as too narrow.", "With spin–orbit coupling a gap in r²SCAN+rVV10 is usually too narrow, so it needn't be nearer the real one than the gap without."], "caution": "Some of these results are doubtful; see the notes after them.", "structure": {"cell": {"a": 9.139, "b": 4.22, "c": 10.145, "beta": 108.16}, "sites": [["K", "2e", 0.2203, 0.25, 0.2653], ["Li", "2e", 0.0768, 0.25, 0.6003], ["Hf", "2e", 0.6828, 0.25, 0.1595], ["Te", "2e", 0.1144, 0.25, 0.8754], ["Te", "2e", 0.5442, 0.25, 0.8535], ["Te", "2e", 0.7624, 0.25, 0.4496]], "relaxed_in": "r²SCAN+rVV10", "before_relaxation": {"source": "a calculated one from the Alexandria database", "space_group": "P2_1/m", "cell": {"a": 9.422, "b": 4.239, "c": 10.308, "beta": 109.23}, "sites": [["K", "2e", 0.2184, 0.25, 0.2623], ["Li", "2e", 0.0773, 0.25, 0.6015], ["Hf", "2e", 0.6817, 0.25, 0.1611], ["Te", "2e", 0.1218, 0.25, 0.8755], ["Te", "2e", 0.541, 0.25, 0.8548], ["Te", "2e", 0.7669, 0.25, 0.4496]]}}, "values": {"formation_energy_eV_per_atom": -1.133, "energy_above_hull_meV_per_atom": 1, "cohesive_energy_eV_per_atom": 3.92, "band_gap_eV": 0.72, "gap_is_direct": true, "least_direct_gap_eV": 0.72, "density_g_per_cm3": 5.43, "volume_Å3_per_atom": 30.98, "magnetic_order": "none", "formation_energy_with_spin_orbit_eV_per_atom": -1.127, "band_gap_with_spin_orbit_eV": 0.47, "least_direct_gap_with_spin_orbit_eV": 0.47, "dimensions_of_bonding": 3, "is_polar": false, "nearest_neighbours_Å": {"Li–Te": 2.7, "Hf–Te": 2.8, "K–Te": 3.49}, "neighbours": {"K": "7 Te at 3.49 to 3.77 Å", "Li": "4 Te (1 at 2.70, 2 at 2.71 and 1 at 2.80 Å) [LiTe₄ tetrahedron, angles 102 to 115°]", "Hf": "6 Te at 2.80 to 2.96 Å [HfTe₆ octahedron, angles 84 to 99°]", "Te1": "1 Li at 2.70 Å, 2 Hf at 2.90 Å and 3 K (2 at 3.62 and 1 at 3.77 Å)", "Te2": "3 Hf (2 at 2.93 and 1 at 2.96 Å) and 2 K at 3.49 Å", "Te3": "3 Li (2 at 2.71 and 1 at 2.80 Å), 1 Hf at 2.80 Å and 2 K at 3.54 Å"}, "shortest_distances_of_other_pairs_Å": {"Li–Li": 2.96, "Li–Hf": 3.45, "K–Li": 4.0}, "lowest_mixture_of_other_formulas": [{"formula": "K3LiHf2Te6", "space_group": "C2/m", "share_of_atoms": 0.667, "formation_energy_eV_per_atom": -1.161, "structure_is_from": "Alexandria"}, {"formula": "HfTe2", "space_group": "P-3m1", "share_of_atoms": 0.167, "formation_energy_eV_per_atom": -0.981, "structure_is_from": "the Materials Project"}, {"formula": "Li2Te", "space_group": "Fm-3m", "share_of_atoms": 0.167, "formation_energy_eV_per_atom": -1.178, "structure_is_from": "the Materials Project"}], "energy_above_that_mixture_meV_per_atom": 1}, "notes_on_the_results": {"notes": ["Through its 4 Te, Li shares edges with 2 Li and 2 Hf, and corners with 2 Li (Li–Te–Li 102°) and 1 Hf. Through its 6 Te, Hf shares edges with 2 Li and 4 Hf, and a corner with 1 Li. That count leaves out K.", "Another structure of this formula, one from OQMD in space group Pnma, lies 2 meV per atom below the crystal, which counts as a tie, and has nearly the same volume.", "No moments survive from a start with parallel spins.", "The band gap is direct, at Γ."], "on_the_method": {"known_error": "On compounds with a large volume per atom in our tests, it missed measured formation enthalpies by 0.06 eV per atom and volumes by 1.7% on average. Its competing phases and elements may have used any of our builds. Put on one zero, their energies agreed within 0.13 meV per atom in nine of ten, but about one magnetic run in fifty ended in another state."}}, "run_times": {"relaxation_and_ground_state": ["The learned potential PET-MAD, first guess at the structure, which DFT may not use (12 atoms): 19 s on 4 vCPUs (Intel Xeon).", "r²SCAN+rVV10 single point, 2 runs (12 atoms): 17 s (36 k-points) and 25 s (24 k-points, spin-polarised) on 4 vCPUs (Intel Xeon).", "r²SCAN+rVV10 single point, 2 runs (12 atoms): 5 s (120 k-points) and 6 s (128 k-points) on 16 vCPUs (AMD EPYC).", "r²SCAN+rVV10 relaxation (12 atoms, 48 k-points, 6 steps): 7 s on 16 vCPUs (AMD EPYC).", "r²SCAN+rVV10 single point with band energies, 2 runs (12 atoms, 60 k-points): 5 s (bands at 22 k-points) and 8 s (bands at 119 k-points) on 16 vCPUs (AMD EPYC).", "r²SCAN+rVV10+SOC single point with band energies, 2 runs (12 atoms, 36 k-points): 10 s (bands at 12 k-points) and 22 s (with a search for the band edges over many further k-points) on 16 vCPUs.", "Together these used 21 vCPU-minutes."]}}